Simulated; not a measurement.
{"formula": "Ta3Sb(PO4)6", "space_group": "R3", "property": "phonon spectrum", "method": {"name": "harmonic phonons by finite displacements in r²SCAN", "program": "The DFT code for the forces and phonopy 4.13 for the interpolation, with our own scripts for the force constants and sums", "known_error": "In our tests of r²SCAN on insulators without moments, the highest optical frequency at Γ, without any longitudinal shift, was typically 1.3% from the measured one (91 crystals) and the entropy at 298 K 1.2% (62), with nine in ten within about 6 and 4%, but one soft polar mode was 30% too low."}, "notes": ["The force constants are from frozen waves at 4 distinct wavevectors, on a superlattice that is at least 17 Å across.", "The LO–TO splitting is from Born charges and ε∞ found by perturbation theory with r²SCAN.", "The sums over the modes are given whether or not the crystal survives to each temperature, and leave out anharmonicity and thermal expansion.", "An instability between the calculated wavevectors could be missed, as could a weak one to a uniform strain.", "The Debye temperature is that of a Debye spectrum with the same mean frequency, and can lie far from the usual one, which rests on the sound waves.", "The dispersion's lines are in the reciprocal axes of the conventional cell, and run from Γ up to the wave that doubles the primitive cell. A point with * is interpolated, which is least sure for the lowest branches, and can make a real mode imaginary. At ζ = 0 the longitudinal modes have their shift for that direction. Only the lowest and the highest modes are listed, and … stands for the rest.", "Wavevectors q are in the reciprocal axes of the conventional cell.", "The values leave out spin–orbit coupling.", "The remaining notes are on the crystal's structure and ground state.", "The gap in r²SCAN is typically 20 to 30% too narrow, by our tests."], "values": {"has_imaginary_modes": false, "highest_frequency_cm-1": 1250, "optical_frequencies_at_gamma_cm-1": [69, 69, 77, 83, 83, 97, 104, 104, 112, 121, 121, 132, 132, 143, 146, 146, 160, 166, 171, 171, 174, 200, 202, 202, 207, 207, 210, 226, 231, 231, 257, 258, 258, 278, 293, 293, 303, 303, 309, 318, 318, 337, 346, 346, 366, 380, 380, 396, 396, 416, 416, 420, 424, 430, 432, 432, 457, 540, 540, 549, 559, 563, 563, 574, 574, 587, 587, 588, 598, 625, 625, 628, 644, 644, 654, 918, 918, 927, 942, 942, 952, 958, 958, 972, 972, 1035, 1035, 1041, 1072, 1072, 1095, 1101, 1101, 1113, 1152, 1152, 1198, 1212, 1250], "frequencies_at_zone_boundary_cm-1": {"q = (0, 1/2, 1)": [28, 42, 53, 65, 69, 73, 77, 80, 86, 90, 95, 104, 107, 111, 131, 132, 140, 144, 156, 162, 163, 181, 185, 187, 190, 193, 194, 205, 212, 220, 226, 231, 246, 257, 268, 271, 283, 285, 290, 298, 311, 319, 322, 327, 332, 344, 357, 364, 384, 396, 399, 402, 410, 414, 417, 421, 428, 432, 433, 453, 543, 549, 553, 556, 564, 570, 574, 579, 582, 586, 588, 596, 629, 629, 636, 639, 645, 651, 918, 921, 924, 940, 951, 954, 957, 973, 976, 1028, 1032, 1043, 1052, 1073, 1074, 1089, 1101, 1104, 1128, 1139, 1195, 1218, 1230, 1246], "q = (1/2, 0, 1/2)": [47, 53, 57, 65, 72, 74, 76, 84, 90, 95, 105, 109, 113, 115, 125, 137, 141, 147, 150, 156, 162, 174, 180, 189, 192, 197, 200, 206, 211, 217, 229, 236, 242, 248, 256, 268, 282, 285, 293, 302, 316, 321, 327, 336, 338, 344, 354, 372, 382, 395, 396, 402, 412, 414, 419, 420, 425, 432, 439, 454, 543, 545, 553, 554, 568, 573, 577, 578, 583, 586, 590, 597, 625, 629, 630, 642, 645, 650, 920, 923, 926, 939, 952, 952, 956, 974, 976, 1025, 1033, 1042, 1052, 1073, 1077, 1092, 1099, 1107, 1134, 1137, 1200, 1213, 1231, 1246], "q = (0, 0, 3/2)": [57, 63, 63, 70, 71, 71, 77, 77, 97, 97, 106, 110, 116, 116, 124, 135, 135, 154, 154, 155, 164, 169, 187, 187, 191, 191, 200, 200, 205, 218, 237, 237, 242, 245, 245, 280, 285, 285, 296, 308, 308, 312, 324, 324, 337, 337, 366, 388, 388, 393, 398, 398, 414, 414, 419, 427, 427, 428, 429, 462, 548, 548, 552, 556, 560, 560, 580, 580, 585, 585, 588, 597, 631, 631, 636, 637, 637, 657, 918, 918, 940, 940, 949, 954, 954, 976, 976, 1000, 1035, 1035, 1063, 1072, 1072, 1101, 1101, 1106, 1152, 1152, 1165, 1217, 1234, 1248]}, "dispersion_cm-1": {"(ζ, 0, 0)": {"ζ = 0": [0, 0, 0, 70, 70, 77, 83, 86, 97, 104, 105, 112, 121, 122, 132, 132, 143, "…", 1152, 1198, 1212, 1220, 1250], "ζ = 3/4*": [36, 49, 57, 64, 66, 76, 79, 86, 89, 99, 106, 109, 115, 119, 125, "…", 1145, 1186, 1215, 1234, 1247], "ζ = 3/2": [28, 42, 53, 65, 69, 73, 77, 80, 86, 90, 95, 104, 107, 111, 131, "…", 1139, 1195, 1218, 1230, 1246]}, "(ζ, ζ, 0)": {"ζ = 0": [0, 0, 0, 70, 70, 77, 83, 86, 97, 104, 105, 112, 121, 122, 132, 132, 143, "…", 1152, 1198, 1212, 1220, 1250], "ζ = 1/3*": [41, 48, 55, 62, 69, 73, 78, 85, 88, 92, 97, 104, 108, 121, 126, "…", 1135, 1198, 1217, 1229, 1246], "ζ = 1/2": [28, 42, 53, 65, 69, 73, 77, 80, 86, 90, 95, 104, 107, 111, 131, "…", 1139, 1195, 1218, 1230, 1246]}, "(0, 0, ζ)": {"ζ = 0": [0, 0, 0, 70, 70, 77, 83, 83, 97, 104, 104, 112, 121, 121, 132, 132, 143, 146, 146, 160, 167, 171, 171, 179, "…", 1152, 1152, 1167, 1203, 1242, 1250], "ζ = 3/4*": [36, 37, 40, 62, 67, 76, 85, 91, 97, 101, 109, 114, 115, 119, 128, "…", 1153, 1166, 1209, 1239, 1249], "ζ = 3/2": [57, 63, 63, 70, 71, 71, 77, 77, 97, 97, 106, 110, 116, 116, 124, 135, 135, 154, 154, 155, 163, 169, "…", 1152, 1152, 1165, 1217, 1234, 1248]}}, "density_of_states": {"bin_width_cm-1": 100, "percent_of_modes": [10, 16, 13, 12, 9, 12, 6, 0, 0, 9, 7, 5, 3]}, "mean_frequency_cm-1": 492, "mean_frequency_by_element_cm-1": {"Ta": 186, "Sb": 134, "P": 648, "O": 506}, "debye_temperature_of_the_mean_frequency_K": 944, "widest_gap_cm-1": 259, "branch_groups": [{"branches": 46, "range_cm-1": [0, 347], "kinetic_energy_percent": {"O": 66, "Ta": 18}}, {"branches": 13, "range_cm-1": [354, 439], "kinetic_energy_percent": {"O": 93}}, {"branches": 1, "range_cm-1": [452, 462], "kinetic_energy_percent": {"O": 90}}, {"branches": 12, "range_cm-1": [540, 598], "kinetic_energy_percent": {"O": 62, "P": 36}}, {"branches": 6, "range_cm-1": [624, 658], "kinetic_energy_percent": {"O": 61, "P": 36}}, {"branches": 4, "range_cm-1": [917, 942], "kinetic_energy_percent": {"O": 65, "P": 35}}, {"branches": 3, "range_cm-1": [949, 958], "kinetic_energy_percent": {"O": 67, "P": 33}}, {"branches": 2, "range_cm-1": [972, 977], "kinetic_energy_percent": {"O": 72, "P": 28}}, {"branches": 4, "range_cm-1": [999, 1064], "kinetic_energy_percent": {"O": 87, "P": 13}}, {"branches": 2, "range_cm-1": [1071, 1077], "kinetic_energy_percent": {"O": 93}}, {"branches": 3, "range_cm-1": [1089, 1113], "kinetic_energy_percent": {"O": 72, "P": 28}}, {"branches": 2, "range_cm-1": [1128, 1153], "kinetic_energy_percent": {"O": 66, "P": 34}}, {"branches": 4, "range_cm-1": [1165, 1250], "kinetic_energy_percent": {"O": 66, "P": 34}}], "zero_point_energy_meV_per_atom": 91.5, "vibrational_free_energy_meV_per_atom": {"50 K": 91, "100 K": 90, "200 K": 81, "298 K": 66, "600 K": -11, "1000 K": -164}, "vibrational_entropy_J_per_K_mol_atoms": {"50 K": 1.7, "100 K": 5.0, "200 K": 11.7, "298 K": 17.5, "600 K": 30.8, "1000 K": 42.3}, "isochoric_heat_capacity_J_per_K_mol_atoms": {"50 K": 3.0, "100 K": 7.0, "200 K": 12.6, "298 K": 16.2, "600 K": 21.5, "1000 K": 23.5}, "isochoric_specific_heat_at_298_K_J_per_g_K": 0.446, "mean_on_site_force_constant_N_per_m": {"Ta": 587, "Sb": 188, "P": 993, "O": 355}, "rms_displacement_along_one_axis_at_298_K_Å": {"Ta": 0.072, "Sb": 0.089, "P": 0.083, "O": 0.122}, "rms_displacement_along_one_axis_at_0_K_Å": {"Ta": 0.029, "Sb": 0.037, "P": 0.041, "O": 0.063}, "rms_displacement_by_axis_at_298_K_Å": {"Ta": {"c": 0.071, "perpendicular to c": 0.072}, "Sb": {"c": 0.088, "perpendicular to c": 0.089}, "P": {"c": 0.087, "perpendicular to c": 0.081}, "O": {"c": 0.125, "perpendicular to c": 0.12}}}, "structure": {"cell": {"a": 8.726, "c": 22.379}, "sites": [["Ta", "3a", 0, 0, 0], ["Ta", "3a", 0, 0, 0.2175], ["Ta", "3a", 0, 0, 0.4986], ["Sb", "3a", 0, 0, 0.7191], ["P", "9b", 0.0006, 0.7153, 0.6074], ["P", "9b", 0.0235, 0.2802, 0.1077], ["O", "9b", 0.0204, 0.8249, 0.5507], ["O", "9b", 0.0458, 0.1951, 0.1646], ["O", "9b", 0.0753, 0.2074, 0.0529], ["O", "9b", 0.075, 0.494, 0.4365], ["O", "9b", 0.1501, 0.6848, 0.9294], ["O", "9b", 0.164, 0.4785, 0.1138], ["O", "9b", 0.1738, 0.7316, 0.3259], ["O", "9b", 0.1825, 0.729, 0.619]], "relaxed_in": "r²SCAN", "starting_structure": "a calculated one from the Materials Project"}, "ground_state": {"method": "r²SCAN", "program": "dft", "energy_above_hull_meV_per_atom": 0, "magnetic_order": "none"}, "notes_on_the_results": {"notes": ["The optical frequencies at Γ are without the shift of the longitudinal modes, which takes none above the highest.", "The zone's boundary is listed only where a wave doubles the cell. The softest mode there has 48% of its kinetic energy on O, 35% on Ta and 11% on P, and moves the atoms mostly perpendicular to c. O moves furthest."]}, "run_times": {"this_property": ["r²SCAN single point, 307 runs: from 10 s (34 atoms, 4×4×4 k-mesh) to 2.1 min (68 atoms, 32 k-points) on 16 vCPUs, summing to 4.3 h.", "r²SCAN DFPT permittivity and Born charges with their ground state (34 atoms, 3×3×3 k-mesh, further k-points of its own for the field's response): 50 s on 16 vCPUs (Intel Xeon).", "phonopy, phonon spectrum and thermal properties from given force constants (34 atoms): 16 s on 4 vCPUs (AMD EPYC).", "phonopy, phonon density of states from given force constants (34 atoms): 6 s on 4 vCPUs (AMD EPYC).", "phonopy, phonon dispersion from given force constants (34 atoms): 2 s on 4 vCPUs (AMD EPYC).", "Together these used 69 vCPU-hours."]}}